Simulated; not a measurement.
{"formula": "CaPt4Bi", "space_group": "F-43m", "property": "electric field gradients and quadrupole couplings", "method": {"name": "r²SCAN", "program": "dft", "known_error": "These runs use's own PAW data, which differ from the ground state's."}, "notes": ["The gradients are for atoms at rest. Vzz is the tensor's principal value of largest size.", "Spin–orbit coupling is left out, which can move the gradients at and beside Pt and Bi. In our tests it moved some heavy elements' by next to nothing, and Bi's in Bi₂Se₃ by over half.", "We haven't compared a gradient at Pt with measurement, so the known error doesn't cover it."], "caution": "The crystal's structure or ground state is in some doubt; see the notes after the results.", "values": {"sites": {"Ca": {"Vzz_1e21_V_per_m2": 0.0}, "Pt": {"Vzz_1e21_V_per_m2": -23.6, "asymmetry": 0.0, "Vzz_axis": "along ⟨111⟩"}, "Bi": {"Vzz_1e21_V_per_m2": 0.0}}}, "structure": {"cell": {"a": 7.668}, "sites": [["Ca", "4a", 0, 0, 0], ["Pt", "16e", 0.6251, 0.6251, 0.6251], ["Bi", "4c", 0.25, 0.25, 0.25]], "relaxed_in": "r²SCAN", "starting_structure": "a calculated one from the Alexandria database"}, "ground_state": {"method": "r²SCAN", "program": "dft", "energy_above_hull_meV_per_atom": 82, "magnetic_order": "none"}, "notes_on_the_results": {"notes": ["Among the atoms of Pt, Vzz lies along 4 different directions.", "By Löwdin's projections in the DFT code, Pt's d orbitals hold 9.02 electrons, and dxy + dx²−y² − (dxz + dyz)/2 − dz² is +0.14, with z along the axis of Vzz. These counts move charge from anions to cations, so they compare only between sites with like neighbours, and to about 0.03 electron. A positive imbalance makes Vzz more positive, but uneven p orbitals, which aren't counted, often outweigh it.", "The gradient at Pt is what is left of large parts that cancel.", "The remaining notes are on the crystal's structure and ground state.", "Spin–orbit coupling takes the ground state's density of states at the Fermi level from 0.79 to 0.57 per eV per atom. So large a change may come from a sharp peak, and is then unreliable."]}, "run_times": {"this_property": ["r²SCAN single point with electric field gradients (6 atoms, 15×15×15 k-mesh): 58 s on 4 vCPUs (Intel Xeon).", "r²SCAN single point with electric field gradients on a coarser k-mesh as a check (6 atoms, 12×12×12 k-mesh): 24 s on 4 vCPUs (Intel Xeon).", "r²SCAN single point (6 atoms, 9×9×9 k-mesh): 12 s on 4 vCPUs (AMD EPYC).", "Together these used 6.3 vCPU-minutes."]}}